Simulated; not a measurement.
{"formula": "Na2FeTcF8", "space_group": "Cmmm", "property": "magnetic ordering temperature, exchange couplings and magnons", "method": {"name": "r²SCAN+U (U = 2.5 eV on Fe) fit to collinear orders' energies, with a classical Monte Carlo", "program": "The DFT code and UppASD 6.0.2", "known_error": "On oxides and fluorides with a U it was mostly too low, and came within a quarter of the measured ordering temperature for 7 of 9 in our first test but only 1 of 11 in a second, where it gave 0.1 to 2 times the measured one, and it was far too high for a ferromagnetic iodide."}, "notes": ["These values belong to the calculated collinear order, which may well not be the real one, and another order would have others.", "The couplings are from the energies of collinear orders, with the relaxed crystal held. 15 runs were made, in cells of up to 24 atoms. The k-meshes have 30 to 72 points.", "The model leaves out anisotropy, which can hold a collinear order against a small gain.", "The Curie–Weiss temperature is much rougher than an ordering temperature, and can have the wrong sign where couplings compete.", "A coupling's neighbours are the number of such pairs that an atom of its first site has, on average.", "With a U the couplings and magnons may still be too strong. Classical spins order too low, which can hide that in the temperature.", "The remaining notes are on the crystal's structure and ground state.", "r²SCAN+U can choose the wrong magnetic order, or give one to a crystal that really has none."], "caution": "Some of these results are doubtful; see the notes after them.", "structure": {"cell": {"a": 6.83, "b": 7.163, "c": 6.672}, "sites": [["Na", "4k", 0, 0, 0.2412], ["Fe", "2b", 0.5, 0, 0], ["Tc", "2c", 0.5, 0, 0.5], ["F", "4g", 0.2235, 0, 0], ["F", "4h", 0.2171, 0, 0.5], ["F", "8n", 0, 0.3209, 0.2794]], "relaxed_in": "r²SCAN+U (U = 2.5 eV on Fe)", "starting_structure": "a calculated one from the Alexandria database"}, "values": {"curie_temperature_K": null, "mean_field_temperature_K": 74, "curie_weiss_temperature_K": -74, "model_keeps_the_order": false, "magnon_bandwidth_meV": null, "mean_spins_with_what_they_induce_μB": {"Fe": 4.0, "Tc": 3.0}, "chief_couplings": [{"pair": "Fe–Tc", "distance_Å": 3.34, "neighbours": 2, "spins": "opposed", "J_meV": -9.7}, {"pair": "Fe–Tc", "distance_Å": 5.97, "neighbours": 8, "spins": "opposed", "J_meV": -0.01}, {"pair": "Fe–Fe", "distance_Å": 4.95, "neighbours": 4, "spins": "parallel", "J_meV": -0.03}, {"pair": "Fe–Fe", "distance_Å": 6.67, "neighbours": 2, "spins": "parallel", "J_meV": -0.17}, {"pair": "Fe–Fe", "distance_Å": 6.83, "neighbours": 2, "spins": "parallel", "J_meV": -0.04}, {"pair": "Tc–Tc", "distance_Å": 6.67, "neighbours": 2, "spins": "parallel", "J_meV": -0.12}]}, "ground_state": {"method": "r²SCAN+U", "program": "dft", "energy_above_hull_meV_per_atom": 38, "magnetic_order": "ferrimagnetic", "kind_of_order_is_decided_in_this_method": false}, "notes_on_the_results": {"notes": ["They are fitted to E = −Σ J e·e over pairs of unit vectors, so a positive J favours parallel spins. There are 7 couplings, out to 6.8 Å, which take in those of longer bonds. Of the couplings, 1 is too small to tell from none, and taken as none. The fit has no separate term for one bond within that reach, at 6.83 Å, so its coupling is either missing or taken in by others. The fit misses the energies by 0.01 meV per spin, where those energies span 20 meV per spin.", "All of one atom's couplings add up to: Fe +19.0, Tc +19.3 meV. In such a sum each counts as positive where it favours this order. In the model, parallel spins lie 20 meV per spin above this order, with the structure held.", "Cooled in UppASD, the model ends in a spiral or canted state, 0.04 meV per spin below this order. That gain is 0.5% of the cooled state's energy. In that state the Fe–Fe pairs at 4.95 Å that are parallel in this order have a mean cosine of −0.03, and the Fe–Fe pairs at 6.83 Å that are parallel in this order have a mean cosine of −0.98.", "In a classical Monte Carlo (UppASD) the cooled state orders at 3.9 K, against 74 K in mean field. Since that state isn't the collinear order that was calculated, only the mean-field figure, which is nearly the same for both, is given as a value. Its couplings of over a twentieth of the strongest join the spins only into chains. The Monte Carlo's figure then rests on what little holds the order together, and on the shape of the sample that was simulated, so it isn't given as a value. Whether and where the real crystal orders would also depend on quantum fluctuations and on the anisotropy, which is left out. In a ferrimagnet the Curie–Weiss temperature describes only the susceptibility far above the transition, and says little about the transition itself.", "With the same couplings, quantum spins that all had one S would have mean-field and Curie–Weiss temperatures (S + 1)/S times as large as these classical ones. But the model's moments differ in size, and if the real spins do too, no such factor holds.", "The remaining notes are on the crystal's structure and ground state.", "The magnetic order is undecided, since the lowest states are too close to rank with confidence.", "The crystal has moments on Tc, which has no U, and in our tests on such compounds the gap in r²SCAN+U was typically a third of HSE06's."]}, "run_times": {"this_property": ["r²SCAN+U single point, 12 runs (spin-polarised): from 17 s (12 atoms, 72 k-points) to 49 s (24 atoms, 30 k-points) on 4 vCPUs (Intel Xeon), summing to 7.5 min.", "r²SCAN+U single point, 3 runs (24 atoms, 36 k-points, spin-polarised): 9 to 36 s each on 16 vCPUs (Intel Xeon), summing to 59 s.", "UppASD, classical Heisenberg Monte Carlo temperature scan with the model's ground state (2 spins and 15 couplings per cell, supercells of some thousands of spins): 33 s on 16 vCPUs (Intel Xeon).", "Together these used 55 vCPU-minutes."]}}